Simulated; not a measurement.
{"formula": "Hf4Ni7Ge6", "space_group": "Im-3m", "property": "relaxed structure and formation energy", "method": {"name": "r²SCAN", "program": "dft", "known_error": "On magnetic metals in our tests, it missed measured formation enthalpies by 0.08 eV per atom and volumes by 2% on average. Its competing phases and elements may have used any of our builds. Put on one zero, their energies agreed within 0.13 meV per atom in nine of ten, but about one magnetic run in fifty ended in another state."}, "notes": ["A learned potential took the relaxation's first steps, and DFT finished it. No distortion of lower symmetry was looked for, except any that an order of spins or orbitals brings, so the crystal may be unstable against one.", "The values with spin–orbit coupling rest on a further run, with no atom moved and the spins started along c. All the others leave it out.", "The hull is built from a list of measured and predicted phases of these elements, in the same method. Most of those were relaxed by a learned potential and then loosely by DFT, which in a few left the potential's cell as it was.", "In our tests the cohesive energies of 22 transition metals missed by 0.4 eV per atom on average, and a compound carries its elements' errors in proportion.", "The states at the Fermi level are averaged over about 0.1 eV.", "A label such as Ni1 counts that element's sites, in the structure's order.", "The formation energy is relative to hcp Hf, ferromagnetic fcc Ni and diamond Ge.", "Our list of phases has no other structure of this formula, so none was compared."], "caution": "Some of these results are doubtful; see the notes after them.", "values": {"formation_energy_eV_per_atom": -0.578, "energy_above_hull_meV_per_atom": 68, "cohesive_energy_eV_per_atom": 5.36, "band_gap_eV": 0.0, "states_at_fermi_level_per_eV_per_atom": 0.71, "unenhanced_sommerfeld_coefficient_mJ_per_K2_per_mol_of_atoms": 1.68, "density_g_per_cm3": 10.71, "volume_Å3_per_atom": 14.23, "magnetic_order": "ferromagnetic", "kind_of_order_is_decided_in_this_method": true, "net_moment_μB_per_formula_unit": 2.91, "formation_energy_with_spin_orbit_eV_per_atom": -0.577, "band_gap_with_spin_orbit_eV": 0.0, "states_at_fermi_level_with_spin_orbit_per_eV_per_atom": 0.74, "dimensions_of_bonding": 3, "is_polar": false, "nearest_neighbours_Å": {"Ni–Ge": 2.44, "Hf–Ni": 2.78}, "neighbours": {"Hf": "6 Ni at 2.78 Å and 6 Ge at 2.82 Å [distorted cuboctahedron]", "Ni1": "6 Ge at 2.48 Å [octahedron]", "Ni2": "4 Ge at 2.44 Å, 4 Ni at 2.78 Å and 4 Hf at 2.78 Å [distorted cuboctahedron]", "Ge": "5 Ni (4 at 2.44 and 1 at 2.48 Å) and 4 Hf at 2.82 Å"}, "shortest_distances_of_other_pairs_Å": {"Ge–Ge": 2.89, "Hf–Hf": 3.93}, "lowest_mixture_of_other_formulas": [{"formula": "HfNiGe", "space_group": "F-43m", "share_of_atoms": 0.706, "formation_energy_eV_per_atom": -0.802, "structure_is_by_analogy": true}, {"formula": "Ni3Ge2", "space_group": "Pnma", "share_of_atoms": 0.294, "formation_energy_eV_per_atom": -0.271, "structure_is_by_analogy": true}], "energy_above_that_mixture_meV_per_atom": 68}, "structure": {"cell": {"a": 7.85}, "sites": [["Hf", "8c", 0.25, 0.25, 0.25], ["Ni", "2a", 0, 0, 0], ["Ni", "12d", 0.25, 0, 0.5], ["Ge", "12e", 0.3158, 0, 0]], "relaxed_in": "r²SCAN", "before_relaxation": {"source": "a guess, made by putting other elements into another crystal's structure, and relaxing or resizing it with learned potentials", "space_group": "Im-3m", "cell": {"a": 7.838}, "sites": [["Hf", "8c", 0.25, 0.25, 0.25], ["Ni", "2a", 0, 0, 0], ["Ni", "12d", 0.25, 0, 0.5], ["Ge", "12e", 0.3169, 0, 0]]}}, "notes_on_the_results": {"notes": ["The relaxed crystal is itself among the listed phases, one built by analogy with a form of Hf₄Co₇Ge₆.", "DFT often gives a metal weak moments that the real one lacks, so this one's may not be real."]}, "run_times": {"relaxation_and_ground_state": ["The learned potential PET-OMat, first guess at the structure, which DFT may not use (17 atoms): 17 s on 4 vCPUs (AMD EPYC).", "r²SCAN single point, 5 runs (17 atoms): from 18 s (6×6×6 k-mesh, light settings) to 36 s (6×6×6 k-mesh, spin-polarised, light settings) on 4 vCPUs (Intel Xeon), summing to 2.2 min.", "r²SCAN single point, 4 runs (17 atoms, spin-polarised): from 9 s (8×8×8 k-mesh) to 48 s (6×6×6 k-mesh, light settings) on 16 vCPUs, summing to 2.2 min.", "r²SCAN relaxation (17 atoms, 6×6×6 k-mesh, spin-polarised, 4 steps): 9 s on 16 vCPUs (AMD EPYC).", "r²SCAN single point, 2 runs (34 atoms, 108 k-points, spin-polarised, light settings): 61 s to 5.3 min each on 16 vCPUs (Intel Xeon).", "r²SCAN single point with band energies (17 atoms, 8×8×8 k-mesh, bands at 50 k-points, spin-polarised): 82 s on 16 vCPUs (Intel Xeon).", "r²SCAN single point with density of states (17 atoms, 5×5×5 k-mesh, 10×10×10 k-mesh for the density of states, spin-polarised): 31 s on 16 vCPUs (Intel Xeon).", "r²SCAN+SOC single point with density of states (17 atoms, 5×5×5 k-mesh, 10×10×10 k-mesh for the density of states): 2.6 min on 16 vCPUs (Intel Xeon).", "Together these used 3.7 vCPU-hours."]}}